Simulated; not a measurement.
{"title": "Ligand exchange on a hydrogen-ended face, on Si(100)-(2×1), with one H on each dimer atom: Cu(dmap)₂ binds at Si–H and loses dmap as Hdmap", "sort": "ligand exchange on a hydrogen-ended face", "process": "Steps of this sort occur in a precursor's half-cycle of atomic layer deposition. These molecules and this surface are one of many combinations that were calculated for comparison, and need not be a working process.", "equation": "Si–H* + Cu(dmap)₂ → Si–Cu(dmap)* + Hdmap", "notation": "A star marks what is bound to the surface. dmap is 1-dimethylamino-2-propoxo.", "surface": "Si(100)-(2×1), with one H on each dimer atom", "molecules": ["Cu(dmap)₂, bis(1-dimethylamino-2-propoxo)copper", "Hdmap, 1-dimethylamino-2-propanol"], "series": [{"series": "on several surfaces: Cu(dmap)₂ binds at X–H and loses dmap as Hdmap", "what_changes": "the surface", "here": "Si(100)-(2×1), with one H on each dimer atom"}, {"series": "on Si(100)-(2×1), with one H on each dimer atom: CuL₂ binds at Si–H and loses L as HL", "what_changes": "the ligand L", "here": "dmap"}], "method": {"slab": "The slab was cut from the bulk crystal, with 7 atomic layers and an H-capped back. The lowest 2 layers and their H are held. The cell has r²SCAN+rVV10's own lattice constants. This is the flat monohydride, whereas a wafer that was last cleaned in HF is rougher and richer in H. For this record DFT relaxed all but the 32 held atoms of the slab's 80 (Si₅₆H₂₄), in a periodic cell of 10.87 by 10.87 Å at 90° (1.18 nm²) that is 30 Å high.", "dft": "Plane-wave PAW DFT in our DFT code, with a cutoff of 540 eV (around which the plane waves fade out), a 2×2 mesh of k-points shifted from Γ by 0.5 and 0.5 of a step, Gaussian smearing of 0.01 eV and a dipole correction. Each gas is one molecule in a box, at the same cutoff. Structures were converged on r²SCAN+rVV10's own forces, to 0.03 eV/Å unless a doubt says otherwise, by our optimiser, in which a learned potential only chooses the next point. Each energy is then a single point with a search for lower electronic states, magnetic ones included. The values in HSE06-D3(BJ), rev-vdW-DF2 and RPBE are such single points on r²SCAN+rVV10's structures, and not those methods' own minima or saddles. RPBE has no dispersion term, so can put a state that dispersion binds, as it does a large adsorbed molecule, far too high.", "search": "Paths were searched with the potential PET-MAD (PET-MAD-S 1.6, learned from r²SCAN without spin), with D3(BJ) added. From 2 choices of reacting atoms it relaxed 203 poses with the bonds half made, tried to climb from 15 of them to saddles, and drove the bonds from 20 other starts, and found 32 paths, repeats included. A second learned potential made 133 further searches for saddles and relaxed 200 poses of the adsorbed gas. 9 of the lowest paths were then tried in DFT. The record gives one that runs downhill from the gas if there is one, and otherwise the lowest, preferring those without side reactions. Each saddle has a negative curvature in DFT, and was followed down on both sides. A lower path, or another reaction altogether, may exist. Any barrier between the gas and the path's start wasn't searched for in DFT.", "clusters": "A value “on a cluster” is the slab's in HSE06-D3(BJ), plus the named method's less HSE06-D3(BJ)'s on C10H34CuN2O2Si4, which is cut from each structure around the reacting atoms, with H on its 8 cut bonds. A gas is its own cluster. Those runs are our DFT code's, all-electron and scalar-relativistic, with the functionals in x2c-TZVPPall with added diffuse functions, and with no counterpoise correction. Whatever the cluster leaves out, such as most of a molecule's binding by dispersion, stays the hybrid's. As a test of the cut, the change from r²SCAN+rVV10 to HSE06-D3(BJ) in the barrier differs by 0.05 eV between cluster and slab, or 9% of that value.", "zero_point_terms": "They are harmonic, from the vibrations of 14 atoms at and around the reacting bonds, with all the others held. Each is for r²SCAN+rVV10's own states, and needn't suit a method whose value is between others. None is given for a value whose free molecule isn't wholly among those atoms.", "warnings": "The optimiser's points go through the program's interface for dynamics, which can warn of a trajectory's energy whenever the search jumps to an unrelated structure. A real change of electronic state at a given structure shows against its single point, and is then listed as a doubt."}, "known_errors": ["This sort of step hasn't been checked against measurements. Where 17 of our saddles' energies from the gas were set against experiments, mostly for small molecules on silicon and metals, r²SCAN+rVV10 was off by 0.38 eV on average (70% of their mean size), and too low in 16. On the same structures the error was 0.30 eV (55%) in rev-vdW-DF2, 0.28 eV (51%) in RPBE.", "In 97 random steps of this kind, searched with one potential, a second search with twice the tries found a path more than 0.1 eV lower, or one with no barrier, in 16, where barriers averaged 0.9 eV. Three slower ones hadn't ended, and neither search can find a mechanism that wasn't among its routes.", "On our structures, mostly of non-metals, VASP's single points repeated 133 of r²SCAN+rVV10's barriers to 0.008 eV on average (1% of their mean size), and 159 reaction energies to 0.012 eV (1%). A finer k-mesh moved such values by under 0.01 eV on average (under 1%), and by 0.17 eV at most.", "Energies are electronic ones, extrapolated to no smearing, with no zero-point, thermal or entropy terms and no spin–orbit coupling. They hold for this slab and coverage, and the slab's size wasn't varied for this case."], "doubts": ["Some of these results are doubtful; see the notes after them."], "reacting_bonds": {"site_and_mechanism": "at a SiH bonded to three Si, with that group's own hydrogen", "bonds_to_form": ["H79–O82", "Cu81–Si55"], "bonds_to_break": ["Si55–H79"], "bonds_free_to_break_or_stay": ["Cu81–O82", "Cu81–N86"]}, "outcome": "Two saddles were found on the path. The path's largest rise is from the path's end to the products apart.", "values": [{"quantity": "barrier", "definition": "The energy of saddle 2 less that of the path's start. It's the path's largest rise from a minimum to a later saddle.", "eV": {"r²SCAN+rVV10": 0.58, "HSE06-D3(BJ)": 0.42, "rev-vdW-DF2": 0.54, "RPBE": 0.75, "ωB97M-V on a cluster": 0.62}, "agreement": "The slab's 3 methods with dispersion span 0.16 eV, or 28% of r²SCAN+rVV10's value.", "zero_point_term_to_add_eV": {"r²SCAN+rVV10": 0.05}}, {"quantity": "saddle's energy from the gas", "definition": "The energy of saddle 2 less that of the reactants apart. It's negative where the saddle lies below the gas's level.", "eV": {"r²SCAN+rVV10": -0.08, "HSE06-D3(BJ)": -0.41, "rev-vdW-DF2": -0.12, "RPBE": 1.24, "ωB97M-V on a cluster": -0.17}, "agreement": "The slab's 3 methods with dispersion agree on the sign, and span 0.33 eV. RPBE, without dispersion, has the opposite sign to r²SCAN+rVV10."}, {"quantity": "reverse barrier", "definition": "The energy of saddle 2 less that of the path's end. It's the largest such rise on the way back from the path's end.", "eV": {"r²SCAN+rVV10": 0.6, "HSE06-D3(BJ)": 0.45, "rev-vdW-DF2": 0.58, "RPBE": 0.23, "ωB97M-V on a cluster": 0.6}, "agreement": "The slab's 3 methods with dispersion span 0.15 eV, or 25% of r²SCAN+rVV10's value.", "zero_point_term_to_add_eV": {"r²SCAN+rVV10": -0.05}}, {"quantity": "largest rise", "definition": "Each method's own largest rise from one state to a later one, between the reactants and the products, among the states that it calculated. In r²SCAN+rVV10 it's from the path's end to the products apart.", "eV": {"r²SCAN+rVV10": 1.11, "HSE06-D3(BJ)": 1.12, "rev-vdW-DF2": 0.87, "RPBE": 1.24, "ωB97M-V on a cluster": 1.29}, "agreement": "The slab's 3 methods with dispersion span 0.25 eV, or 23% of r²SCAN+rVV10's value."}, {"quantity": "adsorption energy", "definition": "The energy of the path's start less that of the reactants apart. It's negative where the gas binds, before it reacts. Only places near the reacting sites were searched.", "eV": {"r²SCAN+rVV10": -0.66, "HSE06-D3(BJ)": -0.83, "rev-vdW-DF2": -0.66, "RPBE": 0.49, "ωB97M-V on a cluster": -0.8}, "agreement": "The slab's 3 methods with dispersion agree on the sign, and span 0.17 eV, or 26% of r²SCAN+rVV10's value. RPBE, without dispersion, has the opposite sign to r²SCAN+rVV10."}, {"quantity": "reaction energy", "definition": "The energy of the products apart less that of the reactants apart. It's negative where the step releases energy. The surface after was relaxed from this path's end, and may not be in its lowest form.", "eV": {"r²SCAN+rVV10": 0.42, "HSE06-D3(BJ)": 0.25, "rev-vdW-DF2": 0.17, "RPBE": 0.17, "ωB97M-V on a cluster": 0.49}, "agreement": "The slab's 3 methods with dispersion agree on the sign, and span 0.25 eV, or 60% of r²SCAN+rVV10's value. RPBE, without dispersion, has the same sign as r²SCAN+rVV10."}, {"quantity": "reaction energy to the lowest product found", "definition": "The same equation's energy, to the lowest product of a separate search over sites and conformers, which a learned potential proposed and DFT relaxed. No path to that product was calculated. This case's series take this value. Its route or site, before it relaxed: at a SiH bonded to three Si, with that group's own hydrogen. In it Si55 is bonded to Cu81, Si47, Si54 and Si42; Cu81 is bonded to O82, N86, Si55 and Si42. It's the lower of the two in r²SCAN+rVV10, but in RPBE the product of the plain reaction energy lies lower.", "eV": {"r²SCAN+rVV10": 0.07, "HSE06-D3(BJ)": -0.06, "rev-vdW-DF2": -0.13, "RPBE": 0.35}, "agreement": "The slab's 3 methods with dispersion disagree on the sign, and span 0.20 eV. RPBE, without dispersion, has the same sign as r²SCAN+rVV10."}, {"quantity": "reaction energy before anything leaves", "definition": "The energy of the path's end less that of the reactants apart.", "eV": {"r²SCAN+rVV10": -0.69, "HSE06-D3(BJ)": -0.86, "rev-vdW-DF2": -0.7, "RPBE": 1.01, "ωB97M-V on a cluster": -0.78}, "agreement": "The slab's 3 methods with dispersion agree on the sign, and span 0.17 eV, or 25% of r²SCAN+rVV10's value. RPBE, without dispersion, has the opposite sign to r²SCAN+rVV10."}, {"quantity": "desorption energy of what leaves", "definition": "The energy of the products apart less that of the path's end. It includes the surface's relaxation afterwards, and no barrier to it was searched for.", "eV": {"r²SCAN+rVV10": 1.11, "HSE06-D3(BJ)": 1.12, "rev-vdW-DF2": 0.87, "RPBE": -0.84, "ωB97M-V on a cluster": 1.27}, "agreement": "The slab's 3 methods with dispersion agree on the sign, and span 0.25 eV, or 23% of r²SCAN+rVV10's value. RPBE, without dispersion, has the opposite sign to r²SCAN+rVV10."}], "notes": ["The first search's path had its top at -0.08 eV from the reactants apart in r²SCAN+rVV10, and a saddle at which none of the step's bonds was clearly changing. So the search was repeated from another seed. That gave a path whose saddles and end reach -0.08 eV, and whose last energy, with any further reactions, is +0.42 eV. It was less sound or not clearly better, so this record gives the first. The first's last energy is +0.42 eV.", "No rate is given, since the barrier or the vibrations that were calculated don't support one.", "HSE06-D3(BJ)'s values, and those on a cluster that build on them, are less sure, since the program warned of saddle 1 (dispersion reference change)."], "states": {"about": "All of these are r²SCAN+rVV10's, unless a key names another method. An atom's number is its place in the cell, and a bonded neighbour is any atom within about 1.3 times the sum of the covalent radii, which at a saddle can be a mere contact. Energies count from the surface before the step, with any arriving gas far away. An imaginary wavenumber is from DFT's curvature along a direction that the optimiser's model gave, so its size is a lower limit. Stiff vibrations are the harmonic ones above 1300 cm⁻¹, of the atoms around the reacting bonds alone. Bader's charges are left out where their basins were doubtful, and on a slab with covalent bonds between like atoms, where their signs can mislead. Löwdin's are on another scale, and are too positive by the electrons that their orbitals miss, as their mean shows. Atoms' moments are Hirshfeld's. A slab's gap and edges are those of the whole thin slab at its k-points, surface states and underside included, so they aren't the material's own. Those points omit Γ, so they can overstate even the slab's gap, and serve only to compare states. Where a molecule has no bound empty level, its LUMO is a state of its box. The dipole is the whole cell's, and is positive where its positive end is on top.", "in_order": [{"state": "the surface before the step", "is": "a minimum", "lengths_Å": {"Si55–H79": 1.49}, "stiff_vibrations_per_cm": [2159], "bonded_neighbours_Å": {"Si55": "H79 1.49, Si42 2.36, Si47 2.36, Si54 2.41", "H79": "Si55 1.49"}, "loewdin_charges_e": {"Si55": 0.15, "H79": -0.04, "mean of all atoms": 0.04}, "gap_eV": {"r²SCAN+rVV10": 1.69, "HSE06-D3(BJ)": 2.12}, "band_edges_from_the_vacuum_eV": {"r²SCAN+rVV10": {"highest_filled": -5.24, "lowest_empty": -3.56}, "HSE06-D3(BJ)": {"highest_filled": -5.49, "lowest_empty": -3.37}}, "dipole_e_Å": 0.04}, {"state": "the arriving gas", "is": "a molecule of CuC₁₀H₂₄N₂O₂", "lengths_Å": {"Cu81–O82": 1.87, "Cu81–N86": 2.05}, "bonded_neighbours_Å": {"Cu81": "O82 1.87, O101 1.87, N105 2.05, N86 2.05", "O82": "C83 1.39, Cu81 1.87", "N86": "C88 1.46, C87 1.47, C85 1.48, Cu81 2.05"}, "loewdin_charges_e": {"Cu81": 1.13, "O82": -0.74, "N86": -0.2, "mean of all atoms": 0.04}, "moments_muB": {"molecule": 1.0, "Cu81": 0.59}, "homo_lumo_gap_eV": {"r²SCAN+rVV10": 1.77, "HSE06-D3(BJ)": 3.87}}, {"state": "the path's start", "is": "a minimum", "energy_eV": -0.66, "lengths_Å": {"H79–O82": 2.65, "Cu81–Si55": 4.53, "Si55–H79": 1.49, "Cu81–O82": 1.88, "Cu81–N86": 2.03}, "stiff_vibrations_per_cm": [2153], "bonded_neighbours_Å": {"Si55": "H79 1.49, Si47 2.36, Si42 2.36, Si54 2.41", "H79": "Si55 1.49", "Cu81": "O101 1.87, O82 1.88, N86 2.03, N105 2.04", "O82": "C83 1.39, Cu81 1.88", "N86": "C88 1.47, C87 1.47, C85 1.48, Cu81 2.03"}, "loewdin_charges_e": {"Si55": 0.14, "H79": -0.04, "Cu81": 1.13, "O82": -0.73, "N86": -0.2, "mean of all atoms": 0.04}, "moments_muB": {"cell": 1.0, "Cu81": 0.59}, "gap_eV": {"r²SCAN+rVV10": 0.7, "HSE06-D3(BJ)": 1.96}, "dipole_e_Å": 0.24}, {"state": "saddle 1", "is": "a saddle", "energy_eV": -0.22, "lengths_Å": {"H79–O82": 1.24, "Cu81–Si55": 4.17, "Si55–H79": 1.82, "Cu81–O82": 1.96, "Cu81–N86": 2.01}, "angles_deg": {"Si55–H79–O82": 176, "Cu81–O82–H79": 109, "H79–Si55–Cu81": 26, "O82–Cu81–Si55": 44, "N86–Cu81–Si55": 95}, "imaginary_wavenumber_per_cm": 841, "stiff_vibrations_per_cm": [1336], "bonded_neighbours_Å": {"Si55": "H79 1.82, Si42 2.38, Si47 2.38, Si54 2.42", "H79": "O82 1.24, Si55 1.82", "Cu81": "O101 1.86, O82 1.96, N86 2.01, N105 2.02", "O82": "H79 1.24, C83 1.43, Cu81 1.96", "N86": "C88 1.47, C87 1.47, C85 1.47, Cu81 2.01"}, "loewdin_charges_e": {"Si55": -0.17, "H79": 0.18, "Cu81": 1.12, "O82": -0.61, "N86": -0.2, "mean of all atoms": 0.04}, "moments_muB": {"cell": 1.0, "Cu81": 0.58, "O101": 0.13}, "gap_eV": {"r²SCAN+rVV10": 1.19, "HSE06-D3(BJ)": 2.1}, "dipole_e_Å": 1.02}, {"state": "intermediate 1", "is": "a minimum", "energy_eV": -0.24, "lengths_Å": {"H79–O82": 1.08, "Cu81–Si55": 4.16, "Si55–H79": 2.07, "Cu81–O82": 2.0, "Cu81–N86": 2.0}}, {"state": "saddle 2", "is": "a saddle", "energy_eV": -0.08, "lengths_Å": {"H79–O82": 1.03, "Cu81–Si55": 3.36, "Si55–H79": 2.17, "Cu81–O82": 2.0, "Cu81–N86": 2.06}, "angles_deg": {"Si55–H79–O82": 163, "Cu81–O82–H79": 88, "H79–Si55–Cu81": 41, "O82–Cu81–Si55": 67, "N86–Cu81–Si55": 101}, "imaginary_wavenumber_per_cm": 25, "stiff_vibrations_per_cm": [1395, 2562], "bonded_neighbours_Å": {"Si55": "Si47 2.39, Si42 2.39, Si54 2.42", "H79": "O82 1.03", "Cu81": "O101 1.84, O82 2.00, N86 2.06, N105 2.07", "O82": "H79 1.03, C83 1.45, Cu81 2.00", "N86": "C88 1.47, C87 1.47, C85 1.47, Cu81 2.06"}, "loewdin_charges_e": {"Si55": -0.34, "H79": 0.31, "Cu81": 1.12, "O82": -0.55, "N86": -0.21, "mean of all atoms": 0.04}, "moments_muB": {"cell": 1.0, "Cu81": 0.57, "O101": 0.14}, "gap_eV": {"r²SCAN+rVV10": 0.72, "HSE06-D3(BJ)": 1.75}, "dipole_e_Å": 1.23}, {"state": "the path's end", "is": "a minimum", "energy_eV": -0.69, "lengths_Å": {"H79–O82": 0.97, "Cu81–Si55": 2.35, "Si55–H79": 3.18, "Cu81–O82": 2.06, "Cu81–N86": 2.32}, "stiff_vibrations_per_cm": [1376, 3561], "bonded_neighbours_Å": {"Si55": "Cu81 2.35, Si47 2.38, Si42 2.39, Si54 2.40", "H79": "O82 0.97", "Cu81": "O101 1.88, O82 2.06, N105 2.19, N86 2.32, Si55 2.35", "O82": "H79 0.97, C83 1.45, Cu81 2.06", "N86": "C88 1.46, C85 1.46, C87 1.46, Cu81 2.32"}, "loewdin_charges_e": {"Si55": -0.23, "H79": 0.4, "Cu81": 1.02, "O82": -0.53, "N86": -0.23, "mean of all atoms": 0.04}, "moments_muB": {"cell": 1.0, "Cu81": 0.48, "O101": 0.14, "Si55": 0.12}, "gap_eV": {"r²SCAN+rVV10": 1.01, "HSE06-D3(BJ)": 1.91}, "dipole_e_Å": 0.97}, {"state": "the surface after the step", "is": "a minimum", "lengths_Å": {"Cu81–Si55": 2.21}, "bonded_neighbours_Å": {"Si55": "Cu81 2.21, Si47 2.35, Si42 2.35, Si54 2.41", "Cu81": "O101 1.86, N105 2.04, Si55 2.21"}, "loewdin_charges_e": {"Si55": -0.2, "Cu81": 0.86, "mean of all atoms": 0.04}, "moments_muB": {"cell": 1.0, "Cu81": 0.48, "O101": 0.21}, "gap_eV": {"r²SCAN+rVV10": 0.76, "HSE06-D3(BJ)": 1.46}, "band_edges_from_the_vacuum_eV": {"r²SCAN+rVV10": {"highest_filled": -4.04, "lowest_empty": -3.28}, "HSE06-D3(BJ)": {"highest_filled": -4.26, "lowest_empty": -2.8}}, "dipole_e_Å": 0.82}, {"state": "the leaving gas", "is": "a molecule of C₅H₁₃NO", "lengths_Å": {"H79–O82": 0.97}, "stiff_vibrations_per_cm": [1387, 3644], "bonded_neighbours_Å": {"H79": "O82 0.97", "O82": "H79 0.97, C83 1.42", "N86": "C87 1.45, C88 1.45, C85 1.46"}, "loewdin_charges_e": {"H79": 0.4, "O82": -0.56, "N86": -0.21, "mean of all atoms": 0.04}, "homo_lumo_gap_eV": {"r²SCAN+rVV10": 5.38, "HSE06-D3(BJ)": 5.8}}]}, "structures": {"about": "Positions in Å of the reacting groups and the atoms that hold them, with the vacuum along +z. The slab is periodic in its plane, so two bonded atoms may be printed a cell apart. The minima and saddles are r²SCAN+rVV10's.", "the path's start": "Si42 6.88 9.45 13.73; Si47 9.60 12.14 13.75; Si54 10.38 8.63 14.91; Si55 8.68 10.34 14.97; H79 8.35 10.68 16.38; Cu81 9.28 12.06 19.11; O82 7.88 10.82 18.99; C83 6.67 11.40 18.60; C84 5.49 10.58 19.10; C85 6.61 12.82 19.16; N86 7.89 13.51 18.87; C87 7.98 13.93 17.46; C88 8.11 14.66 19.74; H89 6.59 11.46 17.50; H90 5.50 10.52 20.19; H91 4.54 11.02 18.78; H92 5.55 9.57 18.70; H93 6.52 12.76 20.24; H94 5.77 13.41 18.76; H95 7.83 13.07 16.80; H96 8.96 14.35 17.29; H97 7.21 14.68 17.25; H98 8.06 14.35 20.78; H99 9.11 15.06 19.54; H100 7.36 15.44 19.56; O101 10.71 13.26 19.00; C102 11.95 12.64 19.05; C103 13.03 13.60 19.51; C104 11.86 11.43 19.98; N105 10.66 10.64 19.63; C106 10.20 9.80 20.74; C107 10.87 9.82 18.44; H108 12.25 12.28 18.04; H109 13.09 14.45 18.82; H110 14.01 13.12 19.55; H111 12.79 13.99 20.50; H112 12.76 10.79 19.95; H113 11.73 11.80 21.00; H114 10.95 9.04 20.99; H115 10.02 10.43 21.62; H116 9.26 9.33 20.45; H117 9.92 9.34 18.18; H118 11.19 10.44 17.60; H119 11.63 9.05 18.62", "saddle 1": "Si42 6.93 9.48 13.76; Si47 9.56 12.09 13.78; Si54 10.34 8.66 14.90; Si55 8.64 10.37 15.15; H79 8.33 10.66 16.92; Cu81 9.38 12.10 18.87; O82 8.03 10.90 18.11; C83 6.73 11.48 18.02; C84 5.66 10.49 18.45; C85 6.70 12.73 18.88; N86 7.95 13.50 18.72; C87 8.06 14.08 17.37; C88 8.07 14.56 19.72; H89 6.55 11.75 16.97; H90 5.83 10.18 19.49; H91 4.67 10.94 18.38; H92 5.69 9.61 17.81; H93 6.64 12.44 19.94; H94 5.83 13.36 18.64; H95 8.05 13.29 16.61; H96 9.01 14.61 17.31; H97 7.23 14.77 17.19; H98 7.98 14.12 20.72; H99 9.06 15.01 19.63; H100 7.29 15.31 19.58; O101 10.73 13.33 19.21; C102 11.98 12.70 19.23; C103 13.03 13.61 19.84; C104 11.82 11.40 20.02; N105 10.67 10.65 19.47; C106 10.06 9.78 20.48; C107 11.04 9.86 18.29; H108 12.31 12.45 18.20; H109 13.10 14.52 19.26; H110 14.01 13.12 19.86; H111 12.75 13.87 20.87; H112 12.72 10.77 20.00; H113 11.59 11.67 21.05; H114 10.77 9.02 20.81; H115 9.74 10.37 21.33; H116 9.19 9.29 20.04; H117 10.15 9.38 17.90; H118 11.47 10.51 17.53; H119 11.78 9.10 18.56", "saddle 2": "Si42 6.95 9.48 13.76; Si47 9.55 12.09 13.79; Si54 10.36 8.68 14.89; Si55 8.66 10.37 15.19; H79 7.47 10.15 16.99; Cu81 8.81 11.13 18.46; O82 7.08 10.29 17.93; C83 6.01 11.26 17.80; C84 4.70 10.62 18.19; C85 6.35 12.44 18.70; N86 7.74 12.89 18.50; C87 7.92 13.63 17.25; C88 8.19 13.73 19.62; H89 5.98 11.58 16.75; H90 4.76 10.26 19.22; H91 3.89 11.35 18.12; H92 4.47 9.79 17.53; H93 6.26 12.12 19.74; H94 5.65 13.26 18.53; H95 7.64 13.01 16.40; H96 8.98 13.89 17.15; H97 7.31 14.54 17.24; H98 8.06 13.19 20.56; H99 9.24 13.96 19.49; H100 7.60 14.66 19.66; O101 10.44 11.92 18.77; C102 11.38 11.01 19.26; C103 12.51 11.76 19.94; C104 10.67 10.07 20.24; N105 9.44 9.53 19.61; C106 8.43 9.19 20.61; C107 9.74 8.35 18.79; H108 11.81 10.40 18.44; H109 12.96 12.45 19.24; H110 13.28 11.08 20.31; H111 12.11 12.34 20.78; H112 11.31 9.25 20.60; H113 10.36 10.68 21.10; H114 8.79 8.40 21.29; H115 8.18 10.07 21.20; H116 7.53 8.83 20.10; H117 8.86 8.07 18.22; H118 10.54 8.59 18.09; H119 10.06 7.51 19.42", "the path's end": "Si42 6.94 9.48 13.78; Si47 9.57 12.10 13.80; Si54 10.39 8.66 14.90; Si55 8.69 10.34 15.15; H79 6.49 9.19 17.12; Cu81 8.67 10.52 17.49; O82 6.75 9.85 17.78; C83 5.75 10.91 17.74; C84 4.43 10.36 18.25; C85 6.26 12.02 18.64; N86 7.63 12.42 18.33; C87 7.73 13.30 17.16; C88 8.25 13.10 19.46; H89 5.66 11.25 16.70; H90 4.56 9.97 19.26; H91 3.68 11.14 18.26; H92 4.07 9.56 17.60; H93 6.24 11.65 19.67; H94 5.56 12.87 18.58; H95 7.27 12.83 16.30; H96 8.78 13.46 16.94; H97 7.23 14.26 17.35; H98 8.19 12.48 20.36; H99 9.29 13.29 19.22; H100 7.75 14.06 19.68; O101 10.39 11.30 17.55; C102 11.23 10.79 18.54; C103 12.15 11.90 19.03; C104 10.43 10.26 19.73; N105 9.28 9.44 19.29; C106 8.29 9.31 20.36; C107 9.72 8.10 18.89; H108 11.86 9.97 18.14; H109 12.71 12.32 18.19; H110 12.85 11.54 19.79; H111 11.56 12.71 19.46; H112 11.07 9.69 20.42; H113 10.02 11.11 20.28; H114 8.72 8.82 21.24; H115 7.94 10.30 20.65; H116 7.45 8.73 20.00; H117 8.87 7.56 18.44; H118 10.50 8.18 18.14; H119 10.09 7.53 19.75"}, "notes_on_the_results": {"doubts": ["Another proposed path, which might be lower, came to nothing in DFT. The path has a hump, at which no saddle was found.", "In saddle 2 the molecule comes within 2.4 Å of its periodic image, so the values are those of a crowded layer.", "At saddle 2 none of the step's own bonds is clearly forming or breaking: each is either well beyond a bond's length or little changed by the unstable mode, in which Cu81 moves most. So it's either a very loose saddle or that of another motion on the way, such as a group's turning. Values that rest on it are this path's, and a better path may lie lower."]}, "run_times": ["search for the step's paths with the learned potential PET-MAD and D3(BJ), 2 runs (119 atoms): 4,697 to 5,007 s each on 16 vCPUs (AMD EPYC).", "first guesses at the step's saddles with the learned potential PET-MAD and D3(BJ), 2 runs (119 atoms): 410 to 413 s each on 16 vCPUs (AMD EPYC).", "searches for saddles and their ends with a learned potential, and not DFT, 6 runs (119 atoms): 4 to 182 s each on one shared H100.", "turning groups about their bonds, with no energies, 2 runs: 3 s each on 4 vCPUs (AMD EPYC).", "relaxations with a learned potential, and not DFT, 3 runs (99 to 119 atoms): 15 to 32 s each on one shared H100.", "checks of the proposed structures with the learned potential PET-MAD and D3(BJ), 3 runs (119 atoms): 98 to 304 s each on 8 vCPUs (AMD EPYC, Intel Xeon).", "r²SCAN+rVV10 relaxation in our DFT code, with the learned potential PET-MAD choosing the steps, 13 runs (80 to 119 atoms): 63 to 649 s each on 16 vCPUs (AMD EPYC, Intel Xeon).", "r²SCAN+rVV10 single point in our DFT code, with a search for lower electronic states, 23 runs (80 to 119 atoms): 63 to 536 s each on 16 vCPUs (AMD EPYC, AMD EPYC 9755, Intel Xeon, Intel Xeon 6975P-C).", "r²SCAN+rVV10 relaxation of a molecule in our DFT code, with the learned potential PET-MAD choosing the steps (39 atoms): 295 s on 16 vCPUs (Intel Xeon).", "r²SCAN+rVV10 single point of a molecule in our DFT code, with a search for lower electronic states (39 atoms): 140 s on 16 vCPUs (Intel Xeon).", "r²SCAN+rVV10 search for saddles and their ends in our DFT code, with the learned potential PET-MAD choosing the steps, 2 runs (119 atoms): 13,306 to 14,719 s each on 16 vCPUs (AMD EPYC).", "search for the lowest product with the learned potential PET-MAD and D3(BJ) (119 atoms): 667 s on 16 vCPUs (AMD EPYC).", "r²SCAN+rVV10 relaxation of a molecule in our DFT code, with the learned potential PET-MAD choosing the steps, 3 runs (20 atoms): 44 to 56 s each on 8 vCPUs (Intel Xeon).", "r²SCAN+rVV10 single point of a molecule in our DFT code, with a search for lower electronic states, 3 runs (20 atoms): 56 to 58 s each on 8 vCPUs (AMD EPYC 9755, Intel Xeon).", "rev-vdW-DF2 single point in our DFT code, with a search for lower electronic states, 2 runs (80 to 99 atoms): 54 to 208 s each on 16 vCPUs (AMD EPYC, AMD EPYC 9755).", "RPBE single point in our DFT code, with a search for lower electronic states, 2 runs (80 to 99 atoms): 43 to 93 s each on 16 vCPUs (AMD EPYC).", "HSE06-D3(BJ) single point in our DFT code, with a search for lower electronic states (99 atoms): 18 s on one H100.", "rev-vdW-DF2 single point of a molecule in our DFT code, with a search for lower electronic states (39 atoms): 103 s on 16 vCPUs (Intel Xeon).", "RPBE single point of a molecule in our DFT code, with a search for lower electronic states (39 atoms): 66 s on 16 vCPUs (Intel Xeon).", "HSE06-D3(BJ) single point of a molecule in our DFT code, with a search for lower electronic states (39 atoms): 16 s on one H100.", "rev-vdW-DF2 single point of a molecule in our DFT code, with a search for lower electronic states (20 atoms): 32 s on 8 vCPUs (AMD EPYC 9755).", "RPBE single point of a molecule in our DFT code, with a search for lower electronic states (20 atoms): 15 s on 8 vCPUs (AMD EPYC 9755).", "HSE06-D3(BJ) single point of a molecule in our DFT code, with a search for lower electronic states (20 atoms): 38 s on 8 vCPUs (AMD EPYC).", "HSE06-D3(BJ) single point in our DFT code, with a search for lower electronic states (80 atoms): 15 s on one H200.", "rev-vdW-DF2 single points on 5 structures in our DFT code, with a search for lower electronic states, 2 runs (119 atoms): 551 to 1,030 s each on 16 vCPUs (AMD EPYC, Intel Xeon 6975P-C).", "RPBE single points on 5 structures in our DFT code, with a search for lower electronic states, 2 runs (119 atoms): 888 to 1,084 s each on 16 vCPUs (Intel Xeon).", "HSE06-D3(BJ) single points on 5 structures in our DFT code, with a search for lower electronic states, 2 runs (119 atoms): 95 to 109 s each on one H100.", "r²SCAN+rVV10 force constants by finite differences in our DFT code, 12 runs (39 to 119 atoms): 600 to 4,591 s each on 16 vCPUs (AMD EPYC, Intel Xeon, Intel Xeon 6975P-C).", "r²SCAN+rVV10 force constants by finite differences in our DFT code (20 atoms): 316 s on 8 vCPUs (AMD EPYC 9755).", "single points of a molecule or a capped cluster in HSE06-D3(BJ), ωB97M-V, r²SCAN+rVV10, in a triple-zeta basis, in our DFT code, 4 runs (14 to 39 atoms): 24 to 218 s each on 8 vCPUs (AMD EPYC, Intel Xeon).", "single points of a molecule or a capped cluster in HSE06-D3(BJ), ωB97M-V, r²SCAN+rVV10, in a triple-zeta basis, in our DFT code, 4 runs (53 atoms): 137 to 331 s each on 16 vCPUs (AMD EPYC, Intel Xeon, Intel Xeon 6975P-C)."]}